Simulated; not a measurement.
{"formula": "Ti3Fe8Sn", "space_group": "R3m", "property": "band gap", "method": {"name": "HSE06, without phonons or spin–orbit coupling", "program": "dft", "known_error": "In our tests HSE06 closed several narrow gaps, of up to 0.3 eV, and an optical one of 0.75 eV. A zero can also be false where the real crystal has a lower symmetry."}, "notes": ["The remaining notes are on the crystal's structure and ground state.", "r²SCAN can give a metal moments that are too large, or that the real one lacks, and can choose the wrong order."], "structure": {"cell": {"a": 4.864, "c": 23.9}, "sites": [["Ti", "3a", 0, 0, 0], ["Ti", "3a", 0, 0, 0.1252], ["Ti", "3a", 0, 0, 0.5], ["Fe", "3a", 0, 0, 0.3123], ["Fe", "3a", 0, 0, 0.8118], ["Fe", "9b", 0.1661, 0.8339, 0.3967], ["Fe", "9b", 0.1676, 0.8324, 0.8939], ["Sn", "3a", 0, 0, 0.6251]], "relaxed_in": "r²SCAN", "starting_structure": "a guess, made by putting other elements into another crystal's structure, and relaxing or resizing it with learned potentials"}, "values": {"band_gap_eV": 0.0}, "ground_state": {"method": "r²SCAN", "program": "dft", "energy_above_hull_meV_per_atom": 0, "band_gap_eV": 0.0, "band_gap_with_spin_orbit_eV": 0.0, "magnetic_order": "ferrimagnetic"}, "notes_on_the_results": {"notes": ["Neither spin has a gap at the Fermi level in HSE06."]}, "run_times": {"this_property": ["HSE06 single point with band energies (12 atoms, 108 k-points, bands at 10 k-points, spin-polarised): 2.8 min on 16 vCPUs (AMD EPYC).", "HSE06 single point (12 atoms, 108 k-points, spin-polarised): 78 s on 16 vCPUs (AMD EPYC).", "Together these used 65 vCPU-minutes."]}}